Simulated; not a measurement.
{"formula": "Cs5H4Br", "space_group": "C2/m", "property": "spin–orbit splittings at the band edges", "method": {"name": "r²SCAN with spin–orbit coupling", "program": "dft", "known_error": "In our tests on 11 semiconductors with no atom heavier than tellurium, r²SCAN's split-off energies were typically 5% under the measured ones (in Carrier and Wei, arXiv:cond-mat/0403409), while its gaps are usually too narrow, and its spin splittings have had only one test against measurement (Sakano et al., arXiv:1205.3005)."}, "notes": ["The bands, and so the gap, were made self-consistent with spin–orbit coupling, with no atom moved.", "The crystal has an inversion, which with time reversal keeps every level twofold, so no band's spins are split.", "Coordinates of k are in the reciprocal axes of the conventional cell.", "The remaining notes are on the crystal's structure and ground state.", "The gap in r²SCAN+rVV10 is typically 20 to 30% too narrow, by our tests."], "values": {"r²SCAN_gap_without_the_coupling_eV": 3.26, "r²SCAN_gap_with_the_coupling_eV": 3.26, "valence_top_at": "zone-boundary point k = (0, 0, 0.5)", "conduction_bottom_at": "near k = (0.92, 0, −0.33)", "valence_spin_splitting_meV": 0, "valence_spin_splitting_coefficient_α_eV_Å": 0, "conduction_spin_splitting_meV": 0, "conduction_spin_splitting_coefficient_α_eV_Å": 0}, "structure": {"cell": {"a": 15.195, "b": 4.596, "c": 11.331, "beta": 119.22}, "sites": [["Cs", "2a", 0, 0, 0], ["Cs", "4i", 0.2076, 0, 0.822], ["Cs", "4i", 0.3844, 0, 0.6173], ["H", "4i", 0.2039, 0, 0.2872], ["H", "4i", 0.4072, 0, 0.1013], ["Br", "2c", 0, 0, 0.5]], "relaxed_in": "r²SCAN+rVV10", "starting_structure": "a calculated one from the Alexandria database"}, "ground_state": {"method": "r²SCAN+rVV10", "program": "dft", "energy_above_hull_meV_per_atom": 31, "magnetic_order": "none"}, "notes_on_the_results": {"notes": ["Without the coupling, neither edge is a threefold level that lies clear of the other bands, so no split-off energy is given."]}, "run_times": {"this_property": ["r²SCAN single point, 2 runs (10 atoms): 5 s (30 k-points) and 13 s (108 k-points) on 4 vCPUs.", "r²SCAN single point with band energies (10 atoms, 30 k-points, bands at 64 k-points): 5 s on 16 vCPUs (Intel Xeon).", "r²SCAN single point with band energies, 2 runs (10 atoms, 30 k-points): 5 s (bands at 10 k-points) and 17 s (bands at 40 k-points) on 4 vCPUs.", "r²SCAN+SOC single point with band energies (10 atoms, 30 k-points, with a search for the band edges over many further k-points): 10 s on 16 vCPUs (Intel Xeon).", "Together these used 6.7 vCPU-minutes."]}}